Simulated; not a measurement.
{"formula": "ZnCl2", "space_group": "I-42d", "property": "second-order optical susceptibility", "method": {"name": "r²SCAN perturbation theory to third order, for the electrons at low frequency with the ions held, on the structure from r²SCAN+rVV10", "program": "The DFT code, with our own scripts for the figures over directions", "known_error": "In our tests on 17 crystals with gaps over 1.5 eV in r²SCAN, a main entry was typically 15% from the one measured with infrared light and at worst 3 times it, in NaNO₂, and small entries were far rougher."}, "notes": ["The response has local fields but no excitons, and keeps r²SCAN's own gap, which is about 4.7 eV on its k-mesh, though a mesh can miss the band edges.", "d is half of χ⁽²⁾, in Voigt's notation with x, y and z along a, b and c. Symmetry, and Kleinman's at low frequency, gives the entries that aren't listed, and all change sign in the inverted crystal.", "A powder's d is Kurtz and Perry's root mean square over orientations, which ignores phase matching. The largest d is a size, without its sign.", "Miller's ratio is the powder's d over the cube of the mean linear susceptibility.", "A direction in square brackets is a lattice vector's.", "The remaining notes are on the crystal's structure and ground state.", "The gap of a halide in r²SCAN+rVV10 is typically 25 to 35% too narrow, by our tests."], "structure": {"cell": {"a": 5.287, "c": 10.303}, "sites": [["Zn", "4a", 0, 0, 0], ["Cl", "8d", 0.2503, 0.25, 0.125]], "relaxed_in": "r²SCAN+rVV10", "starting_structure": "a calculated one from the Materials Project"}, "values": {"powder_d_pm_per_V": 1.47, "largest_d_with_pump_and_harmonic_polarised_alike_pm_per_V": 2.01, "light_polarised_for_that_d": "along [221]", "d_pm_per_V": {"d14": 1.74}, "refractive_indices_for_light_polarised": {"across c": 1.72, "along c": 1.753}, "miller_ratio_pm_per_V": 0.184}, "measured": ["Measured: refractive index 1.687 (α, at 589 nm, in the basal plane).", "Measured: refractive index 1.713 (α, at 589 nm, along c)."], "ground_state": {"method": "r²SCAN+rVV10", "program": "dft", "energy_above_hull_meV_per_atom": 0, "magnetic_order": "none"}, "run_times": {"this_property": ["r²SCAN DFPT Raman tensors and χ⁽²⁾ with their ground state (6 atoms, 3×3×3 k-mesh, 5×5×5 k-mesh for the density and further k-points of its own for the field's response): 25 s on 16 vCPUs (AMD EPYC)."]}}